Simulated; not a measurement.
{"series": "Pb adatoms on metals' fcc (100) faces", "what_changes": "the substrate's metal", "about": "These values are gathered from the members' own records, and the series may have further members that aren't given here. A pair of members is compared in the methods that have both. The methods disagree on it if two put it in opposite orders, each by more than any stated margin, and it's otherwise too close to tell if one is within that margin. Signs are counted likewise. A percentage is null where the mean size is within the margin. Agreement between methods doesn't show that they're right.", "quantities": [{"quantity": "barrier for hopping, in the easiest direction, in eV", "methods_and_checks": ["Plane-wave PAW in the DFT code. Sites and paths were searched on a learned potential that was corrected to each member's first method, and were converged in every semilocal one, while any hybrid's values are single points. A barrier for hopping is the highest saddle on the lowest route that was found from the adatom's lowest site to a copy of it, less that site's energy. On flat faces, mostly of metals, r²SCAN+rVV10's barriers have a median error of 26% against 87 measurements, which misses our mark of 20%."], "members": [{"member": "Al(100)", "r²SCAN+rVV10": 0.543, "PBEsol": 0.507, "RPBE": 0.458}, {"member": "Cu(100)", "r²SCAN+rVV10": 0.367, "PBEsol": 0.37, "RPBE": 0.309}, {"member": "Rh(100)", "note": "Its own record lists a doubt.", "r²SCAN+rVV10": 0.55, "PBEsol": 0.556, "RPBE": 0.449}, {"member": "Pd(100)", "note": "Its own record lists a doubt.", "PBEsol": 0.696, "r²SCAN+rVV10": 0.692, "RPBE": 0.577}, {"member": "Ag(100)", "r²SCAN+rVV10": 0.494, "PBEsol": 0.503, "RPBE": 0.414}, {"member": "Ir(100)", "r²SCAN+rVV10": 0.543, "PBEsol": 0.562, "RPBE": 0.457}, {"member": "Pt(100)", "r²SCAN+rVV10": 0.635, "PBEsol": 0.653, "RPBE": 0.532}, {"member": "Au(100)", "r²SCAN+rVV10": 0.598, "PBEsol": 0.633, "RPBE": 0.507}], "agreement": {"margin": 0.02, "all methods": {"on_each_member's_sign": {"agree": 8, "disagree": 0}, "on_each_pair's_order": {"agree": 23, "disagree": 0, "too_close_to_tell": 5}}, "PBEsol against r²SCAN+rVV10": {"on_each_member's_sign": {"agree": 8, "disagree": 0}, "on_each_pair's_order": {"agree": 23, "disagree": 0, "too_close_to_tell": 5}, "mean_difference": 0.00725, "mean_absolute_difference_as_percent_of_the_mean_size": 2.9, "mean_absolute_difference_in_changes_between_members_as_percent_of_their_mean_size": 19.7}, "RPBE against r²SCAN+rVV10": {"on_each_member's_sign": {"agree": 8, "disagree": 0}, "on_each_pair's_order": {"agree": 25, "disagree": 0, "too_close_to_tell": 3}, "mean_difference": -0.0899, "mean_absolute_difference_as_percent_of_the_mean_size": 16.3, "mean_absolute_difference_in_changes_between_members_as_percent_of_their_mean_size": 18.0}}}, {"quantity": "adsorption energy, in eV", "methods_and_checks": ["Plane-wave PAW in the DFT code. Sites and paths were searched on a learned potential that was corrected to each member's first method, and were converged in every semilocal one, while any hybrid's values are single points. An adsorption energy is from the clean slab and the free atom, and is negative where the atom binds. Against 26 measured adsorption energies of metal atoms, nearly all on metals, r²SCAN+rVV10's median error is 26% (0.53 eV; always guessing the measured median gives 15%), and it binds too strongly in 21. That misses our mark of 10%."], "members": [{"member": "Al(100)", "r²SCAN+rVV10": -3.575, "PBEsol": -3.776, "RPBE": -3.093}, {"member": "Ni(100)", "RPBE": -3.657, "r²SCAN+rVV10": -4.459}, {"member": "Cu(100)", "r²SCAN+rVV10": -3.653, "PBEsol": -3.8, "RPBE": -2.861}, {"member": "Rh(100)", "note": "Its own record lists a doubt.", "r²SCAN+rVV10": -5.085, "PBEsol": -5.169, "RPBE": -4.162}, {"member": "Pd(100)", "note": "Its own record lists a doubt.", "PBEsol": -5.28, "r²SCAN+rVV10": -5.07, "RPBE": -4.179}, {"member": "Ag(100)", "r²SCAN+rVV10": -3.206, "PBEsol": -3.428, "RPBE": -2.516}, {"member": "Ir(100)", "r²SCAN+rVV10": -5.507, "PBEsol": -5.519, "RPBE": -4.552}, {"member": "Pt(100)", "r²SCAN+rVV10": -5.651, "PBEsol": -5.686, "RPBE": -4.661}, {"member": "Au(100)", "r²SCAN+rVV10": -4.003, "PBEsol": -4.199, "RPBE": -3.205}], "agreement": {"margin": 0.02, "all methods": {"on_each_member's_sign": {"agree": 9, "disagree": 0}, "on_each_pair's_order": {"agree": 34, "disagree": 1, "too_close_to_tell": 1}}, "RPBE against r²SCAN+rVV10": {"on_each_member's_sign": {"agree": 9, "disagree": 0}, "on_each_pair's_order": {"agree": 34, "disagree": 1, "too_close_to_tell": 1}, "mean_difference": 0.814, "mean_absolute_difference_as_percent_of_the_mean_size": 18.2, "mean_absolute_difference_in_changes_between_members_as_percent_of_their_mean_size": 16.3}, "PBEsol against r²SCAN+rVV10": {"on_each_member's_sign": {"agree": 8, "disagree": 0}, "on_each_pair's_order": {"agree": 27, "disagree": 0, "too_close_to_tell": 1}, "mean_difference": -0.138, "mean_absolute_difference_as_percent_of_the_mean_size": 3.1, "mean_absolute_difference_in_changes_between_members_as_percent_of_their_mean_size": 8.5}}}, {"quantity": "barrier for exchange with a surface atom, in eV", "methods_and_checks": ["Plane-wave PAW in the DFT code. Sites and paths were searched on a learned potential that was corrected to each member's first method, and were converged in every semilocal one, while any hybrid's values are single points. In an exchange the adatom takes a surface atom's place, and that atom becomes the adatom. On flat faces, mostly of metals, r²SCAN+rVV10's barriers have a median error of 26% against 87 measurements, which misses our mark of 20%."], "members": [{"member": "Pd(100)", "note": "Its own record lists a doubt.", "PBEsol": 1.115, "r²SCAN+rVV10": 1.085, "RPBE": 0.913}, {"member": "Ag(100)", "r²SCAN+rVV10": 0.659, "PBEsol": 0.693, "RPBE": 0.489}], "agreement": {"margin": 0.02, "all methods": {"on_each_member's_sign": {"agree": 2, "disagree": 0}, "on_each_pair's_order": {"agree": 1, "disagree": 0}}, "r²SCAN+rVV10 against PBEsol": {"on_each_member's_sign": {"agree": 2, "disagree": 0}, "on_each_pair's_order": {"agree": 1, "disagree": 0}, "mean_difference": -0.032, "mean_absolute_difference_as_percent_of_the_mean_size": 3.5, "mean_absolute_difference_in_changes_between_members_as_percent_of_their_mean_size": 0.9}, "RPBE against PBEsol": {"on_each_member's_sign": {"agree": 2, "disagree": 0}, "on_each_pair's_order": {"agree": 1, "disagree": 0}, "mean_difference": -0.203, "mean_absolute_difference_as_percent_of_the_mean_size": 22.5, "mean_absolute_difference_in_changes_between_members_as_percent_of_their_mean_size": 0.5}}}]}